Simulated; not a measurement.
{"material": "amorphous SiO₂/largely crystalline HfO₂ with an oxide layer of 50% Ta and 50% V", "family": "dipole layers between amorphous silica and largely crystalline hafnia", "design": {"dopant": "Ta", "codopant": "V", "share": 50}, "added_cations_1e14_per_cm2": {"Ta": 3.63, "V": 3.63}, "method": "Learned potentials made this structure. NEP89 quenched the two films, and PET-MAD relaxed them, and then, with every mass set to 25 u, melted the middle of the stack at 5000 K, held it at 3200 K for 4.5 ps, cooled it to 1400 K in 9 ps and then to 100 K, and relaxed it. r²SCAN at 500 eV (PAW, Γ point, dipole correction) then relaxed it for up to 12 steps, towards 0.12 eV/Å. Atoms tagged 0 stayed where the potentials put them, and those tagged 2 moved as one body. The undoped stacks' and crystalline oxides' values were calculated beforehand in the DFT code, with the same PAW files. A threshold shift is the vacuum step of a blank, which is the same stack with a layer of HfO₂, less this stack's.", "check_against_measurements": "This method missed its check: for six elements, differences between mean shifts were 0.32 V off, where 0.25 was allowed and predicting no change gives 0.44. That supports a large change's direction, and not its size. The other quantities are unchecked. No measured shift was compared for V.", "limits": "There is no silicon channel, gate metal or fixed charge, and the layer was put at the interface by hand. The potentials have no explicit long-range electrostatics. PET-MAD's energies favour large dipoles more than r²SCAN's do, so it probably exaggerates differences between layers. The slab's free faces can set its gap. The melt's height is fixed by an assumed volume for each oxide, which the added thickness mostly repeats.", "note": "This is one small glass. Its step scatters from glass to glass by 0.6 to 1.2 V, depending on the layer, so only the mean of many is a prediction. A state's shares are as the DFT code divides it among the atoms, and another division would give other shares.", "zero_of_the_shifts": "The blank only adds HfO₂ to HfO₂, which should shift nothing, yet its vacuum step lies 0.26 ± 0.05 V from that of the stack with no layer, for an unknown cause. So the zero of these shifts is unsure by about that much, and those from the blank were mostly more negative than the measured ones.", "threshold_shift_of_all_cells_V": {"mean": -0.324, "standard_error": 0.056, "cells": 124, "mean_from_the_stack_with_no_layer": -0.07}, "r2SCAN": {"vacuum_step_hafnia_less_silica_eV": -1.663, "slab_gap_eV": 3.044, "highest_filled_state_shares": {"O": 0.96, "Si": 0.0, "Hf": 0.02, "Ta": 0.01, "V": 0.01}, "lowest_empty_state_shares": {"O": 0.26, "Si": 0.02, "Hf": 0.01, "Ta": 0.0, "V": 0.71}, "threshold_shift_V": 0.915, "largest_force_left_eV_per_angstrom": 0.12, "dopants": {"Ta": {"effective_coordination_number": 4.69, "oxygen_bond_angstrom": 1.93, "share_of_its_oxygens_on_Si": 0.18, "share_of_its_oxygens_on_Hf": 0.59}, "V": {"effective_coordination_number": 3.6, "oxygen_bond_angstrom": 1.698, "share_of_its_oxygens_on_Si": 0.31, "share_of_its_oxygens_on_Hf": 0.38}}, "Si_O_Si_bridges": 44, "oxygens_on_one_Si": 8, "O_O_bonds": 0}, "structure_from_the_learned_potentials": {"cell_angstrom": [10.5, 10.5, 30.0], "elements": "O Si Si O Si Si O O O O O O O O Si Si O Si O O Si O Si O O O O O O O O O Si Si Si Si O Si O O O O O O O O O Si Si Si O O Si O Si Si Si O O Si O Si O O O O O O O O Si O O O O Hf O Hf Hf O O Hf O O Hf O O O O O O O O O Hf O O O O Hf Hf O Hf Hf Hf O O Hf O Hf O O Hf Hf Hf O Hf O Hf Hf O Hf O O O O O O O O O O O O Hf O O Hf O O Hf Hf O O O O O Ta V O O V Ta Ta O O V O O O O O O O Ta O O O O V O O", "tags": "0011110101001001111010101000011110000011100111111000010001011110000010012121122121112112222211121212122112222122222112121111111221211112222112121111111111111111111111111111", "positions_angstrom": [[3.792, 8.636, 7.844], [7.759, 6.128, 6.111], [9.814, 1.362, 9.72], [7.774, 9.303, 11.792], [0.025, 8.78, 9.161], [2.383, 9.057, 11.15], [2.529, 9.743, 5.915], [3.99, 4.899, 9.994], [0.84, 8.974, 7.718], [9.615, 7.408, 9.152], [9.82, 1.981, 8.246], [0.315, 0.647, 6.226], [1.1, 8.537, 10.338], [5.934, 2.507, 5.82], [5.158, 8.145, 8.585], [8.424, 9.539, 13.282], [9.363, 5.077, 14.61], [3.216, 1.024, 9.292], [6.222, 0.431, 10.436], [5.305, 6.587, 8.203], [0.949, 2.722, 11.882], [7.894, 6.068, 7.722], [5.938, 4.473, 12.842], [7.062, 10.428, 5.775], [8.636, 2.142, 10.542], [6.581, 5.103, 5.663], [7.075, 1.338, 7.973], [5.059, 8.904, 5.537], [7.426, 7.683, 5.702], [5.596, 8.401, 10.128], [5.364, 9.163, 12.515], [6.407, 3.019, 9.833], [7.79, 3.556, 10.545], [0.003, 4.905, 6.25], [1.467, 10.311, 7.0], [2.9, 5.617, 6.044], [6.392, 8.9, 7.842], [5.436, 4.038, 6.128], [4.669, 3.655, 12.205], [5.561, 6.078, 12.658], [9.966, 10.053, 13.143], [0.161, 3.307, 6.096], [8.515, 2.015, 5.924], [7.284, 4.105, 11.989], [1.978, 9.625, 12.603], [0.638, 1.847, 10.533], [3.267, 2.294, 10.29], [0.982, 0.063, 13.449], [6.089, 1.536, 9.232], [7.073, 1.446, 6.354], [10.377, 5.223, 7.849], [4.625, 1.343, 8.552], [3.629, 8.592, 6.208], [8.628, 4.793, 9.831], [6.535, 8.962, 6.204], [9.963, 1.967, 6.626], [4.356, 5.309, 8.468], [2.086, 3.88, 11.706], [9.2, 5.596, 5.529], [3.552, 3.706, 11.027], [3.144, 10.196, 10.247], [6.262, 9.49, 11.175], [9.767, 10.216, 9.54], [1.372, 5.433, 5.576], [4.016, 4.548, 5.457], [2.956, 5.472, 7.669], [5.168, 4.098, 7.743], [2.117, 0.875, 8.073], [1.291, 1.581, 12.993], [3.246, 7.139, 5.636], [9.157, 5.873, 8.702], [7.525, 8.454, 16.953], [4.202, 7.574, 24.543], [3.83, 7.133, 17.372], [0.705, 10.389, 24.498], [5.97, 0.366, 20.477], [4.374, 9.322, 20.929], [0.704, 3.769, 23.008], [4.205, 9.02, 23.021], [9.566, 3.99, 18.878], [5.956, 5.184, 22.527], [2.406, 5.155, 20.257], [7.663, 4.278, 20.754], [6.21, 0.65, 16.362], [4.204, 3.768, 23.01], [6.333, 4.435, 18.481], [0.539, 9.266, 20.936], [5.956, 10.434, 22.537], [0.704, 5.134, 24.483], [7.702, 10.388, 24.498], [7.706, 5.135, 24.483], [2.454, 5.183, 22.527], [9.314, 0.136, 16.456], [0.796, 6.454, 20.725], [2.41, 10.436, 20.389], [7.702, 2.33, 24.539], [6.06, 9.631, 18.889], [7.702, 7.575, 24.542], [7.46, 2.881, 16.756], [5.953, 6.43, 24.113], [7.746, 8.355, 18.978], [4.202, 2.328, 24.541], [0.704, 9.022, 23.024], [0.6, 2.521, 19.056], [7.749, 2.867, 19.089], [2.455, 2.654, 22.726], [9.454, 7.908, 22.732], [7.704, 9.022, 23.022], [9.453, 10.434, 22.542], [5.717, 5.244, 20.264], [5.953, 7.907, 22.73], [2.453, 10.435, 22.539], [9.453, 6.429, 24.113], [9.452, 1.187, 24.122], [2.454, 6.43, 24.113], [0.731, 1.313, 20.702], [9.622, 5.254, 20.438], [0.704, 2.331, 24.538], [9.437, 0.244, 20.461], [5.953, 1.183, 24.12], [4.02, 0.948, 19.659], [0.53, 7.983, 19.325], [9.31, 1.521, 18.815], [4.166, 4.037, 20.854], [2.168, 3.824, 18.564], [7.716, 1.494, 20.739], [7.724, 9.378, 20.835], [9.453, 2.655, 22.728], [4.208, 10.386, 24.495], [6.122, 1.707, 18.826], [4.205, 5.134, 24.484], [6.267, 7.09, 19.546], [0.735, 3.912, 20.824], [2.471, 8.618, 19.506], [4.443, 8.226, 19.079], [9.455, 5.183, 22.526], [5.952, 2.655, 22.727], [7.703, 3.77, 23.009], [2.454, 7.909, 22.731], [4.394, 4.32, 16.453], [2.453, 3.565, 16.533], [2.454, 1.185, 24.121], [9.114, 6.895, 19.424], [0.704, 7.575, 24.542], [3.305, 7.744, 11.458], [1.464, 0.406, 18.584], [9.544, 9.393, 18.882], [0.691, 0.094, 16.846], [8.19, 7.368, 15.817], [3.968, 6.395, 20.013], [3.859, 7.614, 14.136], [2.206, 7.022, 17.011], [7.939, 1.165, 15.696], [6.223, 4.36, 16.35], [6.19, 4.062, 14.405], [9.11, 2.365, 14.798], [10.116, 3.722, 14.246], [3.957, 9.642, 17.554], [10.188, 3.566, 12.459], [3.588, 1.877, 16.745], [2.074, 5.708, 16.032], [9.602, 7.013, 16.442], [0.88, 2.069, 16.963], [1.148, 8.634, 17.143], [4.766, 0.775, 17.643], [8.321, 8.203, 14.21], [1.583, 6.342, 18.47], [6.995, 6.026, 16.117], [1.303, 10.49, 15.056], [4.554, 7.572, 12.725], [1.201, 3.626, 14.916], [7.625, 0.232, 14.077]]}, "structure_after_r2SCAN": {"cell_angstrom": [10.5, 10.5, 30.0], "elements": "O Si Si O Si Si O O O O O O O O Si Si O Si O O Si O Si O O O O O O O O O Si Si Si Si O Si O O O O O O O O O Si Si Si O O Si O Si Si Si O O Si O Si O O O O O O O O Si O O O O Hf O Hf Hf O O Hf O O Hf O O O O O O O O O Hf O O O O Hf Hf O Hf Hf Hf O O Hf O Hf O O Hf Hf Hf O Hf O Hf Hf O Hf O O O O O O O O O O O O Hf O O Hf O O Hf Hf O O O O O Ta V O O V Ta Ta O O V O O O O O O O Ta O O O O V O O", "tags": "0011110101001001111010101000011110000011100111111000010001011110000010012121122121112112222211121212122112222122222112121111111221211112222112121111111111111111111111111111", "positions_angstrom": [[3.792, 8.636, 7.844], [7.759, 6.128, 6.111], [9.775, 1.358, 9.711], [7.761, 9.43, 11.603], [0.016, 8.792, 9.159], [2.291, 9.22, 11.217], [2.529, 9.743, 5.915], [4.014, 4.985, 10.0], [0.84, 8.974, 7.718], [9.628, 7.405, 9.156], [9.82, 1.981, 8.246], [0.315, 0.647, 6.226], [1.069, 8.62, 10.369], [5.934, 2.507, 5.82], [5.158, 8.145, 8.585], [8.334, 9.994, 13.024], [9.043, 5.808, 13.855], [3.204, 1.066, 9.275], [6.104, 0.497, 10.445], [5.305, 6.587, 8.203], [0.859, 2.947, 11.724], [7.894, 6.068, 7.722], [5.828, 4.469, 12.729], [7.062, 10.428, 5.775], [8.564, 2.112, 10.511], [6.581, 5.103, 5.663], [7.075, 1.338, 7.973], [5.059, 8.904, 5.537], [7.426, 7.683, 5.702], [5.529, 8.426, 10.132], [5.415, 9.177, 12.523], [6.385, 3.058, 9.787], [7.771, 3.562, 10.509], [0.003, 4.905, 6.25], [1.467, 10.311, 7.0], [2.9, 5.617, 6.044], [6.392, 8.9, 7.842], [5.436, 4.038, 6.128], [4.576, 3.617, 12.128], [5.425, 6.063, 12.624], [9.822, 10.585, 12.776], [0.161, 3.307, 6.096], [8.515, 2.015, 5.924], [7.207, 4.138, 11.925], [1.828, 9.909, 12.611], [0.595, 1.893, 10.498], [3.178, 2.405, 10.169], [0.804, 0.446, 13.315], [6.077, 1.568, 9.215], [7.073, 1.446, 6.354], [10.377, 5.223, 7.849], [4.625, 1.343, 8.552], [3.629, 8.592, 6.208], [8.609, 4.785, 9.799], [6.535, 8.962, 6.204], [9.963, 1.967, 6.626], [4.356, 5.309, 8.468], [2.016, 4.072, 11.542], [9.2, 5.596, 5.529], [3.487, 3.776, 10.946], [3.114, 10.296, 10.299], [6.209, 9.542, 11.129], [9.74, 10.222, 9.51], [1.372, 5.433, 5.576], [4.016, 4.548, 5.457], [2.956, 5.472, 7.669], [5.168, 4.098, 7.743], [2.117, 0.875, 8.073], [1.243, 1.955, 12.947], [3.246, 7.139, 5.636], [9.157, 5.873, 8.702], [7.24, 8.808, 16.519], [3.818, 8.28, 24.094], [3.43, 7.735, 16.997], [0.321, 11.095, 24.049], [5.603, 1.022, 20.004], [4.026, 10.011, 20.478], [0.32, 4.475, 22.559], [3.821, 9.726, 22.572], [9.189, 4.655, 18.47], [5.572, 5.89, 22.078], [2.027, 5.838, 19.821], [7.275, 4.973, 20.309], [5.721, 1.398, 15.822], [3.819, 4.474, 22.561], [5.906, 5.091, 18.05], [0.129, 9.952, 20.482], [5.572, 11.14, 22.088], [0.319, 5.84, 24.034], [7.318, 11.094, 24.048], [7.322, 5.841, 24.034], [2.07, 5.889, 22.078], [8.675, 0.939, 16.025], [0.414, 7.129, 20.319], [2.034, 11.112, 19.956], [7.317, 3.036, 24.09], [5.703, 10.293, 18.397], [7.317, 8.281, 24.093], [7.194, 3.499, 16.516], [5.569, 7.136, 23.664], [7.364, 9.015, 18.515], [3.818, 3.034, 24.092], [0.32, 9.728, 22.574], [0.228, 3.22, 18.643], [7.388, 3.498, 18.642], [2.07, 3.36, 22.277], [9.07, 8.614, 22.282], [7.32, 9.728, 22.573], [9.068, 11.14, 22.092], [5.332, 5.93, 19.862], [5.569, 8.613, 22.281], [2.069, 11.141, 22.09], [9.069, 7.135, 23.664], [9.068, 1.893, 23.673], [2.069, 7.136, 23.664], [0.357, 2.011, 20.293], [9.237, 5.94, 20.001], [0.32, 3.037, 24.089], [9.077, 0.918, 20.022], [5.569, 1.889, 23.671], [3.624, 1.602, 19.194], [0.165, 8.637, 18.897], [8.981, 2.164, 18.389], [3.789, 4.717, 20.411], [1.809, 4.471, 18.113], [7.348, 2.155, 20.285], [7.37, 10.055, 20.37], [9.069, 3.361, 22.279], [3.824, 11.092, 24.046], [5.724, 2.358, 18.38], [3.821, 5.84, 24.034], [5.901, 7.753, 19.097], [0.364, 4.606, 20.385], [2.102, 9.277, 19.122], [4.059, 8.884, 18.638], [9.07, 5.889, 22.077], [5.568, 3.361, 22.278], [7.318, 4.476, 22.56], [2.07, 8.615, 22.282], [4.012, 4.913, 15.898], [2.063, 4.195, 16.094], [2.07, 1.891, 23.672], [8.74, 7.618, 19.052], [0.32, 8.281, 24.093], [3.209, 7.924, 11.593], [1.061, 1.034, 18.194], [9.207, 10.116, 18.315], [0.021, 0.732, 16.627], [7.97, 7.699, 15.437], [3.6, 7.081, 19.628], [3.899, 7.741, 14.172], [1.799, 7.653, 16.631], [7.414, 1.938, 15.096], [5.847, 4.886, 16.051], [6.062, 3.936, 14.266], [8.731, 3.123, 14.366], [9.768, 4.377, 13.738], [3.574, 10.261, 17.108], [10.049, 3.849, 12.046], [3.148, 2.502, 16.337], [1.656, 6.354, 15.636], [9.238, 7.168, 16.223], [0.417, 2.684, 16.566], [0.658, 9.168, 16.826], [4.353, 1.41, 17.191], [8.397, 8.746, 14.055], [1.219, 6.952, 18.103], [6.623, 6.45, 15.454], [0.812, 10.912, 14.938], [4.525, 7.639, 12.743], [0.803, 4.291, 14.5], [7.413, 0.724, 13.602]]}, "run_times": ["melt and quench of 2 cells with the learned potential PET-MAD, 64 runs (172 atoms): 1,992 to 7,139 s each on 4 vCPUs (AMD EPYC, Intel Xeon).", "r²SCAN relaxation, 128 runs (172 atoms): 123 to 1,000 s each on 16 vCPUs (AMD EPYC, Intel Xeon).", "HSE06 single point, 4 runs (172 atoms): 624 to 1,039 s each on 16 vCPUs (AMD EPYC, Intel Xeon)."]}